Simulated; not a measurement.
{"material": "amorphous SiO₂/largely crystalline HfO₂ with an oxide layer of 75% Gd and 25% V", "family": "dipole layers between amorphous silica and largely crystalline hafnia", "design": {"dopant": "V", "codopant": "Gd", "share": 75}, "added_cations_1e14_per_cm2": {"Gd": 5.44, "V": 1.81}, "method": "Learned potentials made this structure. NEP89 quenched the two films, and PET-MAD relaxed them, and then, with every mass set to 25 u, melted the middle of the stack at 5000 K, held it at 3200 K for 4.5 ps, cooled it to 1400 K in 9 ps and then to 100 K, and relaxed it. r²SCAN in VASP at 420 eV (PAW, Γ point, dipole correction) then relaxed it for up to 12 steps, towards 0.12 eV/Å. Atoms tagged 0 stayed where the potentials put them, and those tagged 2 moved as one body. A threshold shift is the vacuum step of a blank, which is the same stack with a layer of HfO₂, less this stack's. The learned potential is poor for open 4f shells, so it melted Y in place of Gd, and only the DFT relaxation tells the two apart. There Gd is trivalent, with its 4f electrons held in the core, so their levels are left out of the gap. Our DFT code has no PAW file of Eu, Gd or Yb with 4f in the core, so VASP calculated these cells. The undoped ones are our DFT code's.", "check_against_measurements": "This method missed its check: for six elements, differences between mean shifts were 0.32 V off, where 0.25 was allowed and predicting no change gives 0.44. That supports a large change's direction, and not its size. The other quantities are unchecked. Measured with Gd alone, in other stacks: about −0.35 V from a cap of unknown dose, though +0.11 V without the gate's silicon overlayer (Caraveo-Frescas et al., Applied Physics Letters, 2012). No measured shift was compared for V.", "limits": "There is no silicon channel, gate metal or fixed charge, and the layer was put at the interface by hand. The potentials have no explicit long-range electrostatics. PET-MAD's energies favour large dipoles more than r²SCAN's do, so it probably exaggerates differences between layers. The slab's free faces can set its gap. The melt's height is fixed by an assumed volume for each oxide, which the added thickness mostly repeats.", "note": "This is one small glass. Its step scatters from glass to glass by 0.6 to 1.2 V, depending on the layer, so only the mean of many is a prediction. A state's shares are of its weight inside VASP's PAW spheres, and another division would give other shares.", "zero_of_the_shifts": "The blank only adds HfO₂ to HfO₂, which should shift nothing, yet its vacuum step lies 0.26 ± 0.05 V from that of the stack with no layer, for an unknown cause. So the zero of these shifts is unsure by about that much, and those from the blank were mostly more negative than the measured ones.", "threshold_shift_of_all_cells_V": {"mean": -0.349, "standard_error": 0.066, "cells": 128, "mean_from_the_stack_with_no_layer": -0.084}, "r2SCAN": {"vacuum_step_hafnia_less_silica_eV": -2.107, "slab_gap_eV": 2.072, "highest_filled_state_shares": {"O": 0.9, "Si": 0.0, "Hf": 0.06, "Gd": 0.03, "V": 0.0}, "lowest_empty_state_shares": {"O": 0.17, "Si": 0.0, "Hf": 0.04, "Gd": 0.01, "V": 0.78}, "threshold_shift_V": 0.163, "largest_force_left_eV_per_angstrom": 0.425, "dopants": {"Gd": {"effective_coordination_number": 5.18, "oxygen_bond_angstrom": 2.292, "share_of_its_oxygens_on_Si": 0.5, "share_of_its_oxygens_on_Hf": 0.5}, "V": {"effective_coordination_number": 3.93, "oxygen_bond_angstrom": 1.746, "share_of_its_oxygens_on_Si": 0.11, "share_of_its_oxygens_on_Hf": 0.78}}, "Si_O_Si_bridges": 41, "oxygens_on_one_Si": 14, "O_O_bonds": 0}, "structure_from_the_learned_potentials": {"cell_angstrom": [10.5, 10.5, 30.0], "elements": "O O O O O Si Si O Si Si Si Si O O O O O O Si O O O Si O Si Si O Si Si O O O O O O Si O O O O Si O O O O Si Si Si O O O Si Si Si O O O O O O O Si O O O Si O O Si Si O O Hf Hf O Hf Hf O Hf O O O O O Hf O O O O Hf O O Hf Hf Hf Hf Hf O Hf O O Hf Hf O O O O O O O O Hf O O Hf O Hf O O O O O Hf O O Hf O O O O O Hf O O O O Hf O Hf O O O Hf O O O Gd O O O O Gd O O Gd Gd O V V O O O O Gd O Gd", "tags": "1110001010101101001111000100110001011100111010110101001111011100011100002121211222111211111221211111222121112222222222212111111221222111211212221111111111111111111111", "positions_angstrom": [[8.058, 0.196, 10.652], [1.766, 8.399, 10.606], [0.31, 6.431, 11.217], [3.056, 2.138, 5.563], [9.836, 2.84, 7.856], [6.588, 8.017, 8.812], [8.152, 4.075, 11.573], [6.633, 6.939, 7.608], [3.061, 8.271, 9.702], [5.746, 5.693, 7.12], [4.413, 2.063, 11.085], [9.728, 3.36, 6.301], [9.878, 8.889, 10.206], [4.162, 9.655, 13.182], [7.892, 8.933, 8.658], [2.838, 10.184, 16.782], [4.562, 0.267, 6.73], [6.863, 2.815, 7.796], [6.925, 6.873, 11.745], [1.33, 1.885, 12.628], [5.529, 0.87, 10.824], [6.586, 7.249, 10.221], [1.737, 2.535, 6.397], [1.404, 1.349, 7.473], [3.181, 6.99, 6.976], [0.24, 5.1, 10.323], [0.522, 5.616, 8.805], [4.098, 9.515, 7.597], [0.338, 8.043, 11.178], [3.424, 7.107, 13.43], [2.936, 9.624, 8.748], [5.341, 8.984, 8.486], [10.031, 4.957, 6.426], [8.757, 3.612, 13.006], [1.696, 6.51, 6.575], [1.459, 2.316, 11.084], [4.136, 8.122, 10.919], [9.385, 6.763, 14.441], [3.284, 7.019, 8.61], [5.412, 4.876, 8.482], [4.276, 8.168, 12.537], [0.427, 1.632, 10.008], [7.533, 2.779, 10.82], [1.871, 3.975, 7.165], [2.921, 1.789, 10.55], [6.883, 3.196, 6.201], [9.233, 7.999, 13.423], [1.305, 10.193, 17.218], [3.531, 8.483, 6.474], [2.484, 5.944, 15.724], [0.426, 2.668, 5.441], [3.819, 6.31, 14.821], [5.512, 3.273, 8.596], [0.095, 1.511, 8.428], [9.208, 4.618, 10.493], [7.007, 5.24, 11.9], [1.258, 3.94, 10.822], [7.683, 4.224, 15.563], [6.562, 4.777, 6.072], [8.344, 7.495, 12.156], [6.958, 1.366, 12.88], [8.857, 9.891, 9.485], [9.449, 0.382, 8.33], [4.343, 6.039, 6.396], [8.344, 2.953, 5.593], [7.06, 1.295, 11.28], [5.094, 3.195, 10.152], [4.73, 5.034, 14.53], [0.892, 5.282, 7.266], [4.426, 1.811, 6.354], [4.299, 2.592, 7.777], [5.72, 2.302, 5.506], [7.461, 1.822, 24.129], [0.256, 5.218, 19.838], [2.208, 0.678, 24.548], [9.55, 8.274, 18.668], [3.96, 1.829, 24.129], [5.574, 4.236, 20.897], [8.804, 10.086, 15.992], [2.205, 5.932, 24.556], [0.458, 3.082, 22.55], [9.208, 8.372, 24.498], [7.313, 8.28, 18.784], [5.452, 3.328, 16.622], [4.217, 1.78, 20.694], [5.713, 0.678, 24.552], [2.246, 5.284, 18.476], [8.514, 9.272, 14.099], [5.499, 6.862, 20.528], [7.316, 0.075, 19.523], [8.576, 1.824, 19.593], [0.456, 5.607, 22.742], [3.956, 7.082, 24.126], [4.226, 8.592, 20.269], [9.209, 9.74, 23.02], [9.05, 3.039, 14.882], [7.386, 7.571, 20.679], [6.191, 1.616, 20.56], [7.385, 3.336, 20.435], [9.135, 4.338, 20.86], [9.206, 5.93, 24.559], [0.458, 1.825, 24.129], [5.71, 9.743, 23.024], [2.075, 4.677, 20.917], [5.708, 5.934, 24.556], [8.769, 9.336, 20.568], [7.219, 4.155, 18.557], [8.93, 10.297, 18.078], [7.461, 0.357, 22.731], [5.708, 3.12, 24.504], [9.209, 3.117, 24.512], [2.207, 9.746, 23.02], [2.205, 8.373, 24.492], [0.457, 8.333, 22.539], [7.459, 7.079, 24.128], [0.457, 0.36, 22.734], [9.208, 4.489, 23.037], [7.468, 3.08, 22.55], [5.704, 8.374, 24.498], [8.115, 1.284, 15.183], [3.959, 8.334, 22.54], [5.939, 0.316, 18.193], [9.048, 6.004, 16.203], [9.282, 6.828, 20.186], [3.394, 10.469, 20.344], [6.04, 8.051, 17.108], [6.736, 9.438, 15.983], [7.463, 8.329, 22.542], [3.957, 5.606, 22.743], [3.773, 2.754, 19.125], [3.962, 0.36, 22.736], [5.708, 4.494, 23.034], [2.21, 3.12, 24.504], [9.66, 2.194, 16.893], [7.016, 6.261, 16.76], [2.634, 2.398, 15.797], [0.456, 7.081, 24.126], [4.478, 8.423, 18.306], [3.79, 5.301, 19.979], [9.207, 0.673, 24.55], [6.026, 9.448, 20.879], [7.46, 5.606, 22.742], [2.205, 4.493, 23.033], [3.96, 3.082, 22.547], [10.312, 4.422, 15.69], [4.294, 2.429, 12.669], [5.73, 3.148, 14.284], [9.023, 8.048, 16.731], [2.893, 7.14, 19.981], [0.949, 0.883, 18.341], [0.127, 8.487, 12.729], [1.708, 4.084, 16.696], [4.509, 7.404, 15.875], [0.993, 8.787, 18.073], [4.318, 1.371, 17.151], [2.706, 7.307, 17.55], [0.212, 3.429, 18.86], [6.183, 4.687, 17.325], [10.016, 1.895, 18.45], [4.898, 5.468, 18.14], [0.327, 10.294, 15.93], [4.971, 1.176, 15.003], [10.223, 6.151, 17.991], [2.884, 1.132, 14.012], [5.875, 7.695, 12.733], [6.237, 10.167, 13.985]]}, "structure_after_r2SCAN": {"cell_angstrom": [10.5, 10.5, 30.0], "elements": "O O O O O Si Si O Si Si Si Si O O O O O O Si O O O Si O Si Si O Si Si O O O O O O Si O O O O Si O O O O Si Si Si O O O Si Si Si O O O O O O O Si O O O Si O O Si Si O O Hf Hf O Hf Hf O Hf O O O O O Hf O O O O Hf O O Hf Hf Hf Hf Hf O Hf O O Hf Hf O O O O O O O O Hf O O Hf O Hf O O O O O Hf O O Hf O O O O O Hf O O O O Hf O Hf O O O Hf O O O Gd O O O O Gd O O Gd Gd O V V O O O O Gd O Gd", "tags": "1110001010101101001111000100110001011100111010110101001111011100011100002121211222111211111221211111222121112222222222212111111221222111211212221111111111111111111111", "positions_angstrom": [[8.169, 0.084, 10.674], [1.891, 8.384, 10.676], [0.393, 6.391, 11.196], [3.056, 2.138, 5.563], [9.836, 2.84, 7.856], [6.588, 8.017, 8.812], [8.169, 3.988, 11.545], [6.633, 6.939, 7.608], [3.122, 8.27, 9.688], [5.746, 5.693, 7.12], [4.48, 1.977, 11.064], [9.728, 3.36, 6.301], [9.999, 8.808, 10.065], [4.208, 9.508, 13.174], [7.892, 8.933, 8.658], [3.158, 10.037, 16.436], [4.562, 0.267, 6.73], [6.863, 2.815, 7.796], [7.02, 6.81, 11.684], [1.352, 1.907, 12.648], [5.597, 0.79, 10.768], [6.646, 7.218, 10.191], [1.737, 2.535, 6.397], [1.404, 1.349, 7.473], [3.181, 6.99, 6.976], [0.311, 5.052, 10.315], [0.522, 5.616, 8.805], [4.098, 9.515, 7.597], [0.424, 8.002, 11.102], [3.67, 6.89, 13.319], [2.936, 9.624, 8.748], [5.341, 8.984, 8.486], [10.031, 4.957, 6.426], [8.633, 3.515, 13.031], [1.696, 6.51, 6.575], [1.508, 2.289, 11.087], [4.253, 8.094, 10.852], [9.596, 6.666, 14.302], [3.284, 7.019, 8.61], [5.412, 4.876, 8.482], [4.381, 8.066, 12.462], [0.462, 1.625, 10.007], [7.552, 2.672, 10.828], [1.871, 3.975, 7.165], [2.967, 1.702, 10.592], [6.883, 3.196, 6.201], [9.36, 7.912, 13.329], [1.645, 10.099, 16.942], [3.531, 8.483, 6.474], [2.944, 5.833, 15.638], [0.426, 2.668, 5.441], [4.242, 6.191, 14.699], [5.512, 3.273, 8.596], [0.095, 1.511, 8.428], [9.306, 4.502, 10.55], [7.057, 5.183, 11.802], [1.368, 3.915, 10.784], [8.065, 4.187, 15.61], [6.562, 4.777, 6.072], [8.452, 7.408, 12.077], [7.063, 1.124, 12.857], [8.927, 9.83, 9.452], [9.449, 0.382, 8.33], [4.343, 6.039, 6.396], [8.344, 2.953, 5.593], [7.129, 1.16, 11.258], [5.12, 3.146, 10.152], [5.195, 4.946, 14.425], [0.892, 5.282, 7.266], [4.426, 1.811, 6.354], [4.299, 2.592, 7.777], [5.72, 2.302, 5.506], [7.999, 1.794, 23.943], [0.782, 5.146, 19.658], [2.746, 0.65, 24.362], [9.969, 8.273, 18.502], [4.498, 1.801, 23.942], [6.162, 4.258, 20.748], [9.078, 10.029, 15.857], [2.743, 5.904, 24.37], [0.995, 3.054, 22.364], [9.746, 8.344, 24.312], [7.756, 8.326, 18.638], [5.853, 3.162, 16.488], [4.753, 1.663, 20.563], [6.25, 0.65, 24.366], [2.669, 5.188, 18.349], [8.641, 9.158, 14.047], [6.031, 6.853, 20.306], [7.766, 0.072, 19.402], [9.082, 1.768, 19.478], [0.993, 5.579, 22.556], [4.493, 7.054, 23.94], [4.727, 8.489, 20.108], [9.746, 9.712, 22.833], [9.35, 2.998, 14.789], [7.881, 7.551, 20.498], [6.721, 1.596, 20.535], [7.904, 3.301, 20.292], [9.651, 4.312, 20.691], [9.743, 5.902, 24.373], [0.995, 1.797, 23.943], [6.247, 9.715, 22.837], [2.572, 4.662, 20.761], [6.245, 5.906, 24.369], [9.261, 9.321, 20.388], [7.633, 3.994, 18.403], [9.357, 10.304, 17.91], [7.998, 0.329, 22.545], [6.245, 3.092, 24.317], [9.746, 3.089, 24.325], [2.745, 9.718, 22.834], [2.742, 8.345, 24.306], [0.995, 8.305, 22.353], [7.996, 7.051, 23.942], [0.995, 0.332, 22.547], [9.745, 4.461, 22.85], [8.005, 3.052, 22.364], [6.242, 8.346, 24.312], [8.454, 1.263, 15.108], [4.496, 8.306, 22.354], [6.299, 0.468, 18.231], [9.448, 5.948, 16.093], [9.741, 6.809, 19.956], [3.872, 10.392, 20.186], [6.449, 7.901, 17.023], [7.054, 9.414, 16.028], [8.0, 8.301, 22.356], [4.495, 5.578, 22.557], [4.267, 2.873, 19.174], [4.499, 0.332, 22.55], [6.246, 4.466, 22.848], [2.747, 3.092, 24.317], [10.063, 2.237, 16.755], [7.49, 6.197, 16.723], [2.923, 2.302, 15.75], [0.994, 7.053, 23.939], [4.909, 8.446, 18.127], [4.288, 5.113, 19.743], [9.744, 0.645, 24.363], [6.513, 9.417, 20.73], [7.998, 5.578, 22.556], [2.743, 4.465, 22.846], [4.497, 3.054, 22.36], [10.65, 4.394, 15.428], [4.423, 2.291, 12.659], [6.03, 2.934, 14.136], [9.433, 7.999, 16.597], [3.418, 7.052, 19.774], [1.412, 0.806, 18.072], [0.2, 8.494, 12.631], [1.996, 4.037, 16.552], [4.982, 7.351, 15.657], [1.369, 8.721, 17.838], [4.62, 1.237, 17.038], [3.13, 7.25, 17.416], [0.736, 3.321, 18.758], [6.654, 4.529, 17.125], [10.476, 1.822, 18.29], [5.346, 5.427, 17.91], [0.622, 10.264, 15.695], [5.191, 1.007, 14.929], [10.706, 6.0, 17.785], [2.989, 0.971, 13.994], [6.01, 7.676, 12.671], [6.35, 9.894, 13.97]]}, "run_times": ["melt and quench of 2 cells with the learned potential PET-MAD, 64 runs (166 atoms): 2,123 to 7,068 s each on 4 vCPUs (AMD EPYC, Intel Xeon).", "r²SCAN relaxation in VASP, 128 runs (166 atoms): 1,186 to 7,533 s each on 16 vCPUs (AMD EPYC, Intel Xeon).", "HSE06 single point in VASP, 4 runs (166 atoms): 1,596 to 2,105 s each on 16 vCPUs (AMD EPYC)."]}